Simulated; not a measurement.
{"formula": "LaCuZnFeO6", "space_group": "Pc", "property": "refractive index and optical absorption", "method": {"name": "r²SCAN+U by independent particles, moved to HSE06's gap, without excitons, local fields, phonons or spin–orbit coupling", "program": "dft", "known_error": "We have no test on magnets, and in our tests on 54 other crystals with direct gaps over 1.2 eV, it missed the refractive index measured below the gap by 3% on average."}, "notes": ["HSE06 can hold up moments and open a false gap in a compound that is really a metal, as many with one d electron or a mixed valence are.", "The onsets share the error of HSE06's gap. In our tests on 44 magnetic insulators of 3d metals, HSE06 missed the measured gap, mostly an edge of absorption, by 0.7 eV on average, and was usually too wide.", "The remaining notes are on the crystal's structure and ground state.", "r²SCAN binds monovalent Cu in oxides too weakly against divalent Cu and the metal, by about 0.1 eV for each Cu atom in our test against measurement. So it makes Cu₂O unstable against CuO and Cu, though the real one is stable.", "In our tests on oxides, the gap in r²SCAN with a U missed measured ones by 0.5 eV on average, and was about as often too wide as too narrow.", "r²SCAN+U can choose the wrong magnetic order, or give one to a crystal that really has none."], "caution": "Some of these results are doubtful; see the notes after them.", "structure": {"cell": {"a": 5.143, "b": 5.344, "c": 9.35, "beta": 120.48}, "sites": [["La", "2a", 0, 0.2331, 0], ["Cu", "2a", 0.2457, 0.2495, 0.7503], ["Zn", "2a", 0.4267, 0.2682, 0.4853], ["Fe", "2a", 0.7219, 0.2536, 0.2475], ["O", "2a", 0.0616, 0.5008, 0.81], ["O", "2a", 0.08, 0.0239, 0.305], ["O", "2a", 0.4139, 0.4831, 0.6783], ["O", "2a", 0.4389, 0.0357, 0.6778], ["O", "2a", 0.5827, 0.2631, 0.0275], ["O", "2a", 0.7874, 0.2448, 0.4598]], "relaxed_in": "r²SCAN+U (U = 2.5 eV on Fe)", "starting_structure": "a calculated one from the Alexandria database"}, "values": {"refractive_index_at_long_wavelengths": 3.17, "electronic_permittivity": 10.1, "refractive_index_at_589_nm": 3.76, "refractive_index_at_589_nm_by_polarisation": {"perpendicular to the ab plane": 2.99, "along b": 4.17, "along a": 4.07}, "birefringence_at_long_wavelengths": 0.456, "birefringence_at_589_nm": 1.171, "abbe_number": null, "onset_of_direct_absorption_at_1_per_μm_eV": 1.2, "onset_above_band_gap_eV": 0.02, "onset_of_direct_absorption_at_10_per_μm_eV": 1.7, "direct_absorption_at_589_nm_per_μm": 42, "efficiency_of_an_ideal_solar_cell_0.5_μm_thick_by_direct_absorption_percent": 32.2}, "ground_state": {"method": "r²SCAN+U", "program": "dft", "energy_above_hull_meV_per_atom": 138, "magnetic_order": "antiferromagnetic"}, "notes_on_the_results": {"notes": ["Every transition is moved up by 0.90 eV, which makes the least direct gap 1.20 eV, as in HSE06. That is also its band gap, to within 0.02 eV.", "The transition across r²SCAN+U's least direct gap is weak: its Kane energy 2|p|²/m is 0.06 eV, as a mean over polarisations. No transition at that point up to 3.0 eV higher has a mean Kane energy of 1 eV.", "Some polarisation reaches 1 per μm at 1.20 eV, and at 1.38 eV all of them do, a spread of 0.18 eV. The first polarisation lies at 49° from c and the last along a, 72° apart.", "Up to 8 eV, the mean ε₂, smoothed by 0.1 eV, has a peak of 13 at 2.1 eV.", "Light of 589 nm lies above the direct gap, so the index there is the real part of a complex one, which we haven't tested and which can change fast with the wavelength. The mean index doesn't rise from 656 nm to 486, where it is 4.20 and 2.99, so it has no Abbe number.", "Sunlight (AM1.5G) offers 40.9 mA/cm² above the band gap of 1.18 eV, of which a film 500 nm thick on a mirror, with no reflection at its front, absorbs 39.5. With only the radiative loss of a perfect absorber with that gap, a film's efficiency would be 32.2%. That is as uncertain as the absorption near the edge.", "The shift exceeds the gap that it corrects, so the strength of the absorption near the edge is uncertain. Where that absorption is strong, the index is uncertain too, even at long wavelengths. In a magnet one shift for all transitions is crude, and those within an ion's own shell, which colour many such crystals, are missing. r²SCAN+U misplaces the f levels of La, so the transitions from or to them are unreliable."]}, "run_times": {"this_property": ["HSE06 single point with band energies (40 atoms, 16 k-points, bands at 3 k-points, spin-polarised): 92 s on 32 vCPUs (AMD EPYC).", "r²SCAN+U single point with independent-particle optics (40 atoms, 200 k-points, 100-point k-mesh for the optics, 359 bands, k·p interpolation between the k-points, spin-polarised): 6.1 min on 16 vCPUs (AMD EPYC).", "r²SCAN+U single point with independent-particle optics (40 atoms, 200 k-points, 1 k-point for the optics, 113 empty bands, spin-polarised): 4.7 min on 16 vCPUs (AMD EPYC).", "Together these used 3.7 vCPU-hours."]}}